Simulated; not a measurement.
{"formula": "FeOsTe4", "space_group": "P2/m", "property": "electric field gradients and quadrupole couplings", "method": {"name": "r²SCAN", "program": "dft", "known_error": "These runs use's own PAW data, which differ from the ground state's."}, "notes": ["The gradients are for atoms at rest. Vzz is the tensor's principal value of largest size. A coupling is the size of eQVzz/h, for the isotope's tabulated quadrupole moment Q (Stone, IAEA, INDC(NDS)-0833, 2021). A site's number counts its element's sites in the structure's order.", "Spin–orbit coupling is left out, which can move the gradients at and beside Os and Te. In our tests it moved some heavy elements' by next to nothing, and Bi's in Bi₂Se₃ by over half.", "We haven't compared a gradient at Os with measurement, so the known error doesn't cover it."], "caution": "The crystal's structure or ground state is in some doubt; see the notes after the results.", "values": {"sites": {"Fe": {"Vzz_1e21_V_per_m2": 1.85, "asymmetry": 0.6}, "Os": {"Vzz_1e21_V_per_m2": -11.6, "asymmetry": 0.39, "Vzz_axis": "along b", "isotope": "189Os", "quadrupole_coupling_size_MHz": 241, "highest_NQR_line_MHz": 124}, "Te1": {"Vzz_1e21_V_per_m2": 32.0, "asymmetry": 0.3}, "Te2": {"Vzz_1e21_V_per_m2": 33.4, "asymmetry": 0.42}}}, "structure": {"cell": {"a": 5.296, "b": 3.983, "c": 6.346, "beta": 89.8}, "sites": [["Fe", "1a", 0, 0, 0], ["Os", "1h", 0.5, 0.5, 0.5], ["Te", "2m", 0.2177, 0, 0.6396], ["Te", "2n", 0.2722, 0.5, 0.1306]], "relaxed_in": "r²SCAN", "starting_structure": "a calculated one from the Open Quantum Materials Database"}, "ground_state": {"method": "r²SCAN", "program": "dft", "energy_above_hull_meV_per_atom": 23, "magnetic_order": "none"}, "notes_on_the_results": {"notes": ["By Löwdin's projections in the DFT code, Os's d orbitals hold 7.37 electrons, and dxy + dx²−y² − (dxz + dyz)/2 − dz² is −0.08, with z along the axis of Vzz. These counts move charge from anions to cations, so they compare only between sites with like neighbours, and to about 0.03 electron. A positive imbalance makes Vzz more positive, but uneven p orbitals, which aren't counted, often outweigh it.", "The remaining notes are on the crystal's structure and ground state.", "Without spin–orbit coupling, a narrow gap in r²SCAN of a compound of Sb, Te, Hg or Tl can be too wide as well as too narrow."]}, "run_times": {"this_property": ["r²SCAN single point with electric field gradients (6 atoms, 280 k-points): 34 s on 4 vCPUs (Intel Xeon).", "r²SCAN single point (6 atoms, 280 k-points): 25 s on 4 vCPUs (Intel Xeon).", "Together these used 3.9 vCPU-minutes."]}}